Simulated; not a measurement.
{"formula": "ZnSb", "space_group": "Pbca", "property": "the elastic constants, and the bulk, shear and Young's moduli", "method": {"name": "small strains, starting from the crystal as relaxed in BLYP", "program": "our DFT code", "run_in": "BLYP", "as_run": ["Our DFT code strained the relaxed crystal, in BLYP."], "in_general": "The cell is strained slightly along each independent direction, its atoms are relaxed, and the elastic constants are read from the stresses, in the ground state's own method and magnetic order. The moduli are Hill's means for a dense polycrystal at 0 K. They say how a perfect crystal gives at first, and nothing of when it yields or breaks. Our DFT code, VASP or ABINIT gives the forces and stresses, and our own scripts fit the constants to them. Outside our DFT code they also relax the atoms, and they correct VASP's stress for its cutoff."}, "notes": ["Our DFT code strained the relaxed crystal, in BLYP."], "structure": {"cell": {"a": 6.527, "b": 7.986, "c": 8.435}, "sites": [["Zn", "8c", 0.0401, 0.1074, 0.127], ["Sb", "8c", 0.1386, 0.5812, 0.8921]], "relaxed_in": "BLYP", "starting_structure": "a measured one from the Crystallography Open Database"}, "values": {"bulk_modulus_in_GPa": 35, "shear_modulus_in_GPa": 24, "Young's_modulus_in_GPa": 58}, "notes_on_the_results": {"notes": ["Elastic constants in GPa (atoms relaxed under strains of about 1%, x along a and y in the plane of a and b): C₁₁ = 55.6, C₁₂ = 22.0, C₁₃ = 22.7, C₂₂ = 75.1, C₂₃ = 16.2, C₃₃ = 65.2, C₄₄ = 19.4, C₅₅ = 31.4, C₆₆ = 24.5.", "A polycrystal, by Hill's mean: bulk modulus 35.2 GPa, shear modulus 23.5 GPa, Young's modulus 57.7 GPa, Poisson's ratio 0.23."]}, "run_times": {"this_calculation": ["Our DFT code, BLYP relaxation in a fixed cell for the elastic constants, 6 runs (16 atoms, 792 k-points): from 1.8 min (4 steps) to 5.0 min (5 steps) on 16 vCPUs (AMD EPYC), summing to 18 min."]}}